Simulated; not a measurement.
{"material": "amorphous Sn₆₀Zn₂₂In₁₂Zr₆ oxide", "family": "amorphous oxide semiconductors", "design": {"base": "Sn", "second": "Zn", "second_percent": 22, "third": "Zr", "third_percent": 6, "fourth": "In", "fourth_percent": 12}, "nominal_atomic_percent": {"In": 4.41, "O": 63.24, "Sn": 22.06, "Zn": 8.09, "Zr": 2.21}, "method": "One cell of this glass, which learned potentials quenched from the melt and DFT then relaxed. One cell's values scatter about the glass's. Springs kept the hot anions from pairing. So fast a quench leaves more disorder than a real glass has, and the composition may really crystallise or unmix. VASP then calculated the cells in r²SCAN+rVV10 at one k-point, without spin. A cell counts as relaxed if no force is over 0.15 eV/Å. A learned potential proposes how the ions follow a strain or a field, and directions in which it slides are pinned. That can leave one cell's modulus a fifth too high. The moduli are Voigt's averages, an upper bound. Neighbours are counted within 1.32 times the cation's usual distance to its three nearest anions, and their means are over the cations. The mean bond length averages each kind of bond's median. The formation energy is from the elements' crystals and molecules, whose runs had their own cutoff and k-meshes, with no correction. The electrons' responses are plain r²SCAN's. ε∞ is from our DFT code, by perturbation theory on a 3×3×3 mesh, with the cells as VASP had relaxed them. The ions' part of κ is VASP's, with Born charges from a finite field at one k-point. The spectrum is VASP's, of independent electrons on a 3×3×3 mesh, with the empty bands raised by HSE06's shift. Tauc's line is fitted where α is 30,000 to 200,000 per cm, and no gap is given where it ends well below the cells' lowest transitions. The index is at 633 nm, from our DFT code's ε∞, with that spectrum's dispersion.", "check_against_measurements": {"summary": "Against measurements on dense films and bulk glasses of oxides and oxynitrides, this method's mean error, and its root-mean-square error in a change, were: density 1% low and 5% (45 cases); Young's modulus 18% low and 21% (29 cases); index 1% high and 3% (34 cases); dielectric constant κ 3% low and 37% (76 cases); Tauc gap 13% low and 23% (31 cases, and 1 with no value). Over amorphous materials of all sorts, they were 1% high and 2% for 50 bond lengths, and 1% high and 13% for 53 coordination numbers. No formation energy or thermal conductivity was compared. Those cases had ε∞ from VASP's finite field at one k-point, so the index and κ with our DFT code's ε∞ haven't been compared with measurements.", "properties": {"density": {"bar": "met", "least_change_taken_as_resolved": "12%"}, "Young's modulus": {"bar": "missed, with an error in a change of 21% (23% among films), against a bar of 11% and 64% for predicting no change", "least_change_taken_as_resolved": "26%"}, "refractive index": {"bar": "missed, with an error in a change of 4.1% among films, against a bar of 3.5% and 19% for predicting no change", "least_change_taken_as_resolved": "7%"}, "dielectric constant κ": {"bar": "missed, with an error in a change of 37% (45% among films), against a bar of 15% and 90% for predicting no change", "least_change_taken_as_resolved": "57%"}, "mean bond length": {"bar": "missed, with an error in a change of 2.7% among films, against a bar of 2% and 22% for predicting no change", "least_change_taken_as_resolved": "4%"}, "mean coordination number": {"bar": "missed, with an error in a change of 13% (15% among films), against a bar of 10% and 69% for predicting no change", "least_change_taken_as_resolved": "17%"}}}, "atoms_in_the_cell": {"In": 4, "O": 62, "Sn": 21, "Zn": 8, "Zr": 3}, "density_g_per_cm3": 6.395, "youngs_modulus_gpa": 130.035, "mean_coordination": 5.611, "mean_bond_length_angstrom": 2.075, "formation_energy_ev_per_atom": -1.919, "static_dielectric_constant": 15.046, "refractive_index": 2.102, "bulk_modulus_gpa": 123.733, "shear_modulus_gpa": 49.076, "electronic_dielectric_constant": 4.239, "hse06_gap_between_levels_at_gamma_ev": 2.728, "failures": [], "structure_from_the_learned_potential": {"cubic_cell_side_angstrom": 10.726, "positions_angstrom": {"In": [[9.394, 6.666, 10.525], [3.078, 3.249, 7.431], [0.325, 1.253, 8.867], [5.933, 6.71, 3.358]], "O": [[5.722, 5.628, 1.54], [3.139, 8.156, 10.252], [6.419, 5.274, 4.971], [0.708, 6.521, 0.372], [5.526, 3.502, 10.681], [6.23, 2.28, 5.047], [3.098, 7.623, 7.504], [10.198, 8.823, 1.089], [1.088, 9.742, 7.023], [6.052, 3.047, 2.41], [6.838, 0.108, 7.032], [7.885, 5.365, 7.323], [8.827, 8.387, 6.402], [3.097, 5.189, 0.67], [4.172, 7.281, 4.295], [1.815, 6.965, 5.327], [1.958, 7.671, 2.63], [4.901, 8.222, 1.858], [0.809, 1.77, 4.787], [5.912, 8.45, 10.134], [10.256, 9.686, 3.805], [1.401, 1.94, 7.269], [8.339, 2.961, 0.03], [10.19, 4.996, 9.425], [7.142, 2.68, 8.331], [9.414, 10.681, 8.339], [10.706, 6.869, 7.44], [9.057, 2.07, 5.462], [0.476, 1.512, 2.349], [7.643, 5.44, 10.267], [5.821, 7.788, 6.426], [7.782, 9.432, 1.432], [5.349, 0.141, 2.485], [5.235, 6.041, 8.854], [4.307, 4.742, 6.543], [7.044, 0.33, 10.344], [4.587, 1.93, 8.125], [10.137, 0.69, 10.707], [8.773, 6.553, 1.817], [8.297, 4.227, 2.939], [7.386, 8.05, 3.925], [3.587, 1.966, 5.618], [2.149, 0.358, 9.477], [1.153, 2.626, 10.502], [8.567, 1.569, 2.457], [4.501, 0.656, 0.011], [3.947, 4.662, 3.469], [1.184, 4.687, 3.425], [5.26, 10.013, 5.094], [10.083, 7.094, 4.023], [2.274, 4.859, 8.717], [7.871, 10.711, 4.33], [1.595, 4.361, 6.192], [0.767, 8.791, 9.471], [9.65, 4.663, 5.191], [8.829, 8.293, 9.361], [3.085, 2.433, 1.981], [2.309, 10.009, 1.51], [9.731, 2.806, 7.913], [3.825, 10.122, 7.253], [10.498, 4.271, 1.326], [2.612, 9.648, 4.657]], "Sn": [[1.785, 6.11, 7.174], [9.829, 0.885, 3.915], [0.009, 3.133, 6.146], [5.101, 0.901, 6.398], [5.8, 9.81, 0.846], [3.947, 8.585, 5.856], [5.87, 1.824, 9.656], [8.452, 4.13, 8.884], [7.264, 4.283, 1.173], [10.179, 8.816, 7.839], [9.953, 2.356, 1.061], [2.512, 9.315, 8.579], [9.011, 8.388, 2.743], [1.427, 8.33, 0.717], [6.685, 1.299, 3.302], [9.99, 5.31, 3.067], [5.937, 5.848, 6.998], [1.255, 4.697, 10.492], [2.573, 6.092, 3.712], [4.337, 3.918, 1.602], [8.81, 9.97, 10.463]], "Zn": [[2.038, 0.514, 5.857], [8.294, 1.355, 7.285], [3.568, 9.216, 2.936], [7.809, 3.837, 4.879], [0.963, 8.513, 4.386], [1.686, 2.78, 3.299], [4.853, 3.735, 4.93], [9.316, 6.426, 6.077]], "Zr": [[4.809, 6.9, 10.516], [2.557, 0.998, 0.615], [7.183, 9.263, 5.645]]}}, "structure_relaxed_by_dft": {"cubic_cell_side_angstrom": 10.717, "positions_angstrom": {"In": [[9.391, 6.663, 10.519], [3.073, 3.247, 7.421], [0.322, 1.251, 8.856], [5.938, 6.708, 3.351]], "O": [[5.711, 5.627, 1.536], [3.137, 8.141, 10.242], [6.415, 5.272, 4.969], [0.706, 6.511, 0.398], [5.515, 3.496, 10.669], [6.228, 2.282, 5.046], [3.095, 7.618, 7.498], [10.189, 8.823, 1.089], [1.08, 9.714, 7.009], [6.05, 3.033, 2.4], [6.82, 0.108, 7.034], [7.886, 5.365, 7.321], [8.824, 8.374, 6.394], [3.086, 5.173, 0.676], [4.178, 7.262, 4.295], [1.824, 6.954, 5.328], [1.961, 7.663, 2.626], [4.906, 8.217, 1.85], [0.808, 1.77, 4.781], [5.914, 8.461, 10.108], [10.253, 9.683, 3.805], [1.406, 1.93, 7.261], [8.332, 2.958, 0.027], [10.193, 4.991, 9.414], [7.133, 2.69, 8.321], [9.403, 10.667, 8.324], [10.701, 6.857, 7.436], [9.052, 2.059, 5.461], [0.477, 1.511, 2.348], [7.64, 5.438, 10.265], [5.812, 7.785, 6.421], [7.771, 9.437, 1.437], [5.336, 0.139, 2.489], [5.245, 6.042, 8.843], [4.289, 4.756, 6.541], [7.046, 0.34, 10.332], [4.579, 1.93, 8.113], [10.127, 0.686, 10.701], [8.764, 6.555, 1.822], [8.285, 4.232, 2.939], [7.381, 8.05, 3.925], [3.586, 1.983, 5.596], [2.146, 0.349, 9.467], [1.164, 2.621, 10.49], [8.561, 1.572, 2.454], [4.499, 0.657, 0.007], [3.934, 4.645, 3.465], [1.182, 4.686, 3.424], [5.253, 10.005, 5.081], [10.075, 7.093, 4.024], [2.271, 4.854, 8.716], [7.868, 10.703, 4.327], [1.587, 4.355, 6.189], [0.763, 8.772, 9.464], [9.646, 4.65, 5.181], [8.813, 8.28, 9.353], [3.091, 2.422, 1.986], [2.311, 10.001, 1.508], [9.728, 2.805, 7.914], [3.817, 10.12, 7.239], [10.491, 4.258, 1.332], [2.609, 9.639, 4.653]], "Sn": [[1.789, 6.1, 7.171], [9.824, 0.886, 3.908], [0.01, 3.125, 6.146], [5.088, 0.902, 6.384], [5.795, 9.81, 0.842], [3.939, 8.573, 5.845], [5.865, 1.823, 9.642], [8.45, 4.13, 8.88], [7.259, 4.281, 1.173], [10.166, 8.799, 7.838], [9.944, 2.349, 1.06], [2.512, 9.304, 8.571], [9.004, 8.391, 2.742], [1.427, 8.323, 0.723], [6.678, 1.296, 3.301], [9.984, 5.31, 3.067], [5.936, 5.846, 6.988], [1.255, 4.692, 10.491], [2.573, 6.09, 3.702], [4.337, 3.912, 1.601], [8.796, 9.964, 10.447]], "Zn": [[2.031, 0.508, 5.848], [8.277, 1.36, 7.274], [3.577, 9.23, 2.932], [7.797, 3.832, 4.878], [0.952, 8.508, 4.411], [1.7, 2.782, 3.302], [4.839, 3.733, 4.929], [9.307, 6.414, 6.072]], "Zr": [[4.818, 6.905, 10.507], [2.55, 1.0, 0.617], [7.175, 9.252, 5.648]]}}, "run_times": ["r²SCAN response to a field in our DFT code, 4 runs (98 to 103 atoms): 26 to 35 s each on one H100."]}